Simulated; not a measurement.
{"formula": "Ca5(BO3)3F", "space_group": "Cm", "property": "phonon spectrum", "method": {"name": "harmonic phonons by finite displacements in r²SCAN", "program": "Our DFT code for the forces and phonopy 4.13 for the interpolation, with our own scripts for the force constants and sums", "known_error": "In our tests of r²SCAN, 11 of 136 crystals with a measured structure had an imaginary mode, and in 7 crystals whose lowest mode was at 20i to 73i cm⁻¹, VASP's lay within 9 cm⁻¹ of it."}, "notes": ["The force constants are from frozen waves at 6 distinct wavevectors, on a superlattice that is at least 7 Å across.", "The LO–TO splitting is from Born charges and ε∞ found by perturbation theory in our DFT code with r²SCAN.", "The optical frequencies at Γ are without the shift of the longitudinal modes.", "The zone's boundary is listed only where a wave doubles the cell.", "A negative frequency is an imaginary one.", "Wavevectors q are in the reciprocal axes of the conventional cell. After ≡ comes the shortest equivalent one.", "The remaining notes are on the crystal's structure and ground state.", "The gap in r²SCAN is typically 20 to 30% too narrow, by our tests."], "caution": "Some of these results are doubtful; see the notes after them.", "values": {"has_imaginary_modes": true, "most_imaginary_frequency_cm-1": -26, "most_imaginary_at": "q = (1, 0, 0) ≡ (0, 1, 0)", "highest_frequency_cm-1": 1372, "optical_frequencies_at_gamma_cm-1": [36, 97, 103, 117, 130, 137, 138, 176, 188, 198, 205, 207, 208, 234, 237, 246, 248, 256, 265, 278, 278, 285, 287, 295, 298, 301, 309, 314, 314, 327, 328, 339, 349, 589, 598, 600, 604, 617, 624, 737, 747, 748, 941, 943, 950, 1231, 1238, 1257, 1308, 1340, 1341], "highest_longitudinal_frequency_at_gamma_cm-1": 1371, "frequencies_at_zone_boundary_cm-1": {"q = (1, 0, 0) ≡ (0, 1, 0)": [-26, 39, 77, 78, 85, 123, 124, 132, 145, 149, 154, 157, 202, 204, 205, 205, 219, 236, 260, 260, 268, 271, 272, 274, 289, 289, 295, 296, 304, 306, 322, 324, 329, 334, 387, 398, 593, 594, 596, 614, 614, 625, 737, 747, 748, 941, 943, 950, 1229, 1267, 1277, 1334, 1345, 1362], "q = (1/2, 1/2, 0)": [-8, 70, 81, 87, 89, 100, 124, 129, 140, 148, 167, 178, 187, 190, 205, 210, 221, 240, 247, 249, 258, 268, 272, 275, 279, 284, 297, 300, 305, 310, 317, 321, 328, 353, 385, 406, 588, 596, 602, 610, 620, 626, 737, 747, 748, 941, 942, 951, 1236, 1240, 1267, 1346, 1365, 1366], "q = (0, 0, 1/2)": [44, 112, 126, 137, 138, 151, 156, 170, 178, 179, 185, 193, 197, 215, 215, 218, 239, 239, 253, 256, 264, 279, 279, 287, 292, 299, 304, 307, 308, 313, 328, 330, 351, 361, 368, 375, 587, 597, 598, 600, 607, 612, 772, 772, 773, 936, 938, 942, 1241, 1252, 1253, 1261, 1263, 1273], "q = (1/2, 1/2, 1/2)": [54, 106, 122, 126, 141, 147, 161, 162, 168, 181, 183, 196, 201, 208, 224, 229, 240, 246, 256, 258, 265, 271, 277, 288, 296, 301, 304, 311, 314, 316, 321, 332, 340, 356, 360, 382, 591, 595, 598, 605, 606, 609, 772, 772, 773, 936, 937, 943, 1244, 1247, 1254, 1259, 1267, 1271], "q = (1, 0, 1/2) ≡ (0, 1, 1/2)": [56, 121, 128, 130, 133, 142, 144, 167, 179, 183, 188, 190, 197, 211, 213, 221, 235, 247, 255, 257, 260, 275, 286, 292, 293, 304, 305, 309, 313, 320, 320, 333, 342, 350, 373, 376, 587, 597, 599, 601, 607, 612, 771, 772, 773, 937, 937, 943, 1242, 1244, 1258, 1260, 1262, 1277]}, "dispersion_cm-1": {"(ζ, 0, 0)": {"ζ = 0": [0, 0, 0, 36, 97, 106, 117, 131, 137, 138, 176, 192, 198, 207, 208, 208, 234, 237, 248, 255, 256, 265, 278, 279, 287, 294, 295, 300, 301, 309, 314, 317, 327, 336, 349, 439, 589, 599, 600, 604, 617, 626, 737, 747, 749, 941, 943, 950, 1231, 1238, 1308, 1338, 1341, 1373], "ζ = 1/2*": [-40, 74, 78, 87, 92, 108, 124, 129, 138, 147, 167, 167, 189, 203, 204, 211, 222, 240, 242, 249, 254, 269, 271, 274, 280, 284, 298, 301, 303, 310, 319, 320, 328, 367, 367, 410, 589, 596, 600, 610, 622, 625, 737, 747, 748, 941, 942, 951, 1235, 1242, 1268, 1346, 1364, 1366], "ζ = 2/3*": [-52, 62, 84, 91, 97, 98, 125, 133, 142, 157, 170, 171, 187, 187, 205, 216, 225, 238, 239, 254, 257, 269, 271, 275, 279, 283, 298, 301, 302, 311, 318, 324, 331, 366, 372, 399, 590, 594, 598, 612, 622, 626, 737, 747, 748, 941, 942, 950, 1232, 1252, 1266, 1345, 1361, 1362], "ζ = 1": [-26, 39, 77, 78, 85, 123, 124, 132, 145, 149, 154, 157, 202, 204, 205, 205, 219, 236, 260, 260, 268, 271, 272, 274, 289, 289, 295, 296, 304, 306, 322, 324, 329, 334, 387, 398, 593, 594, 596, 614, 614, 625, 737, 747, 748, 941, 943, 950, 1229, 1267, 1277, 1334, 1345, 1362]}, "(0, ζ, 0)": {"ζ = 0": [0, 0, 0, 42, 99, 103, 129, 130, 137, 142, 176, 188, 199, 205, 208, 212, 237, 246, 248, 254, 255, 278, 278, 284, 285, 287, 295, 298, 308, 310, 314, 327, 328, 339, 342, 419, 590, 598, 601, 604, 617, 624, 737, 748, 748, 941, 943, 950, 1231, 1257, 1290, 1340, 1340, 1358], "ζ = 1/2*": [24, 40, 46, 74, 82, 96, 120, 133, 136, 152, 172, 180, 201, 203, 206, 207, 228, 242, 253, 255, 262, 273, 276, 281, 286, 287, 294, 297, 306, 307, 320, 325, 328, 335, 364, 412, 591, 596, 598, 609, 617, 625, 737, 748, 748, 941, 943, 950, 1230, 1261, 1284, 1336, 1345, 1360], "ζ = 1": [-26, 39, 77, 78, 85, 123, 124, 132, 145, 149, 154, 157, 202, 204, 205, 205, 219, 236, 260, 260, 268, 271, 272, 274, 289, 289, 295, 296, 304, 306, 322, 324, 329, 334, 387, 398, 593, 594, 596, 614, 614, 625, 737, 747, 748, 941, 943, 950, 1229, 1267, 1277, 1334, 1345, 1362]}, "(0, 0, ζ)": {"ζ = 0": [0, 0, 0, 36, 97, 107, 117, 130, 138, 138, 177, 192, 198, 207, 208, 212, 234, 238, 247, 248, 256, 265, 278, 283, 286, 295, 298, 301, 308, 309, 314, 320, 327, 335, 349, 430, 589, 599, 600, 605, 617, 625, 740, 747, 772, 941, 943, 950, 1238, 1243, 1275, 1308, 1340, 1341], "ζ = 1/4*": [23, 79, 82, 112, 114, 149, 151, 160, 175, 175, 191, 191, 209, 212, 220, 221, 232, 236, 242, 246, 255, 257, 272, 279, 280, 289, 292, 295, 306, 321, 322, 329, 332, 353, 356, 416, 588, 597, 598, 602, 615, 616, 756, 761, 774, 937, 938, 946, 1236, 1244, 1264, 1280, 1307, 1309], "ζ = 1/2": [44, 112, 126, 137, 138, 151, 156, 170, 178, 179, 185, 193, 197, 215, 215, 218, 239, 239, 253, 256, 264, 279, 279, 287, 292, 299, 304, 307, 308, 313, 328, 330, 351, 361, 368, 375, 587, 597, 598, 600, 607, 612, 772, 772, 773, 936, 938, 942, 1241, 1252, 1253, 1261, 1263, 1273]}}, "density_of_states": {"bin_width_cm-1": 100, "percent_of_modes": [5, 18, 26, 16, 1, 5, 6, 6, 0, 6, 0, 0, 8, 3], "percent_imaginary": 0.4}, "mean_frequency_cm-1": null, "zero_point_energy_meV_per_atom": null, "vibrational_entropy_J_per_K_mol_atoms": null, "isochoric_heat_capacity_J_per_K_mol_atoms": null}, "structure": {"cell": {"a": 8.122, "b": 16.041, "c": 3.534, "beta": 100.77}, "sites": [["Ca", "2a", 0, 0, 0], ["Ca", "4b", 0.112, 0.3824, 0.2933], ["Ca", "4b", 0.235, 0.1783, 0.6357], ["B", "2a", 0.3542, 0, 0.6758], ["B", "4b", 0.4194, 0.304, 0.0495], ["O", "2a", 0.1822, 0, 0.5869], ["O", "4b", 0.0569, 0.1453, 0.06], ["O", "4b", 0.2639, 0.3272, 0.8476], ["O", "4b", 0.4321, 0.2282, 0.2368], ["O", "4b", 0.4413, 0.0742, 0.7212], ["F", "2a", 0.7952, 0, 0.3928]], "relaxed_in": "r²SCAN", "starting_structure": "a measured one from the Crystallography Open Database"}, "ground_state": {"method": "r²SCAN", "program": "our DFT code", "energy_above_hull_meV_per_atom": 4, "magnetic_order": "none"}, "notes_on_the_results": {"notes": ["There are imaginary modes at 2 of the 6 wavevectors that were calculated. The lowest calculated mode is 26i cm⁻¹ at the zone-boundary point q = (1, 0, 0) ≡ (0, 1, 0). It has 50% of its kinetic energy on O and 46% on Ca. O moves furthest. So the crystal would distort at 0 K, unless zero-point motion prevents it. Heat can make such a structure stable, which harmonic phonons can't show. The interpolation between the waves goes down to 53i cm⁻¹, which may be its own error.", "The sums over the modes don't count as values, since they need every mode to be real. With every imaginary mode, which is 0.4% of all, taken as a real one of the same size, the sums over the zone give a mean frequency of 458 cm⁻¹, a zero-point energy of 85.2 meV per atom, and at 298 K an entropy of 18.3 and a heat capacity of 17.3 J/(K·mol of atoms). The lowest gap in the spectrum runs from 439 to 587 cm⁻¹.", "The dispersion's lines are in the reciprocal axes of the conventional cell, and run from Γ up to the wave that doubles the primitive cell. A point with * is interpolated, which is least sure for the lowest branches, and can make a real mode imaginary. At ζ = 0 the longitudinal modes have their shift for that direction. On a superlattice under 10 Å across, a low mode with * can be off by half or more, as one was in our test of HfVGe. A mode with * that lies below the lowest calculated one may be the interpolation's own error. Here the interpolation may well make the lowest modes too soft."]}, "run_times": {"this_property": ["Our DFT code, r²SCAN single point (18 atoms, 80 k-points): 31 s on 4 vCPUs (AMD EPYC).", "Our DFT code, r²SCAN single point, 253 runs: from 7 s (18 atoms, 80 k-points) to 24 s (36 atoms, 40 k-points) on 16 vCPUs (AMD EPYC), summing to 64 min.", "Our DFT code, r²SCAN DFPT permittivity and Born charges with their ground state (18 atoms, 48 k-points, further k-points of its own for the field's response): 16 s on 16 vCPUs (AMD EPYC).", "phonopy, phonon spectrum and thermal properties from given force constants (18 atoms): 9 s on 4 vCPUs (AMD EPYC).", "phonopy, phonon density of states from given force constants (18 atoms): 4 s on 4 vCPUs (AMD EPYC).", "phonopy, phonon dispersion from given force constants (18 atoms): 2 s on 4 vCPUs (AMD EPYC).", "Together these used 17 vCPU-hours."]}}